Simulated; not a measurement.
{"material": "amorphous SiO₂/largely crystalline HfO₂ with an oxide layer of 75% Al and 25% Lu", "family": "dipole layers between amorphous silica and largely crystalline hafnia", "design": {"dopant": "Al", "codopant": "Lu", "share": 25}, "added_cations_1e14_per_cm2": {"Al": 5.44, "Lu": 1.81}, "method": "Learned potentials made this structure. NEP89 quenched the two films, and PET-MAD relaxed them, and then, with every mass set to 25 u, melted the middle of the stack at 5000 K, held it at 3200 K for 4.5 ps, cooled it to 1400 K in 9 ps and then to 100 K, and relaxed it. r²SCAN at 500 eV (PAW, Γ point, dipole correction) then relaxed it for up to 12 steps, towards 0.12 eV/Å. Atoms tagged 0 stayed where the potentials put them, and those tagged 2 moved as one body. The undoped stacks' and crystalline oxides' values were calculated beforehand in the DFT code, with the same PAW files. A threshold shift is the vacuum step of a blank, which is the same stack with a layer of HfO₂, less this stack's.", "check_against_measurements": "This method missed its check: for six elements, differences between mean shifts were 0.32 V off, where 0.25 was allowed and predicting no change gives 0.44. That supports a large change's direction, and not its size. The other quantities are unchecked. Measured with Al alone, in other stacks: +40 mV for each 10¹⁴/cm² (Suarez-Segovia et al., IEEE Electron Device Letters), and +0.12 V for 0.56 nm of its oxide (Zheng et al., IEEE Transactions on Electron Devices, 2022). No measured shift was compared for Lu.", "limits": "There is no silicon channel, gate metal or fixed charge, and the layer was put at the interface by hand. The potentials have no explicit long-range electrostatics. PET-MAD's energies favour large dipoles more than r²SCAN's do, so it probably exaggerates differences between layers. The slab's free faces can set its gap. The melt's height is fixed by an assumed volume for each oxide, which the added thickness mostly repeats.", "note": "This is one small glass. Its step scatters from glass to glass by 0.6 to 1.2 V, depending on the layer, so only the mean of many is a prediction. A state's shares are as the DFT code divides it among the atoms, and another division would give other shares.", "zero_of_the_shifts": "The blank only adds HfO₂ to HfO₂, which should shift nothing, yet its vacuum step lies 0.26 ± 0.05 V from that of the stack with no layer, for an unknown cause. So the zero of these shifts is unsure by about that much, and those from the blank were mostly more negative than the measured ones. This layer's mean shift is negative from the blank and positive from the stack with no layer, so the calculation doesn't show which way it moves a threshold.", "threshold_shift_of_all_cells_V": {"mean": -0.041, "standard_error": 0.077, "cells": 127, "mean_from_the_stack_with_no_layer": 0.223}, "r2SCAN": {"vacuum_step_hafnia_less_silica_eV": -1.083, "slab_gap_eV": 4.182, "highest_filled_state_shares": {"O": 0.93, "Si": 0.01, "Hf": 0.03, "Al": 0.02, "Lu": 0.01}, "lowest_empty_state_shares": {"O": 0.4, "Si": 0.0, "Hf": 0.59, "Al": 0.0, "Lu": 0.0}, "threshold_shift_V": 0.286, "largest_force_left_eV_per_angstrom": 0.486, "dopants": {"Al": {"effective_coordination_number": 4.11, "oxygen_bond_angstrom": 1.776, "share_of_its_oxygens_on_Si": 0.35, "share_of_its_oxygens_on_Hf": 0.6}, "Lu": {"effective_coordination_number": 4.59, "oxygen_bond_angstrom": 2.149, "share_of_its_oxygens_on_Si": 0.7, "share_of_its_oxygens_on_Hf": 0.3}}, "Si_O_Si_bridges": 40, "oxygens_on_one_Si": 16, "O_O_bonds": 0}, "structure_from_the_learned_potentials": {"cell_angstrom": [10.5, 10.5, 29.0], "elements": "O Si O O Si O O O Si O O O Si Si O O Si O O Si Si Si O O O O O O O Si Si O O Si O Si Si O Si O O O O O O O Si O O Si O Si O Si O Si O O O Si O O O Si O O Si Si O O O O O O Hf O O Hf O Hf O Hf O O Hf O O O O O O Hf O O Hf Hf O O Hf O Hf O O O O O O Hf Hf Hf O Hf O Hf Hf O Hf O O O O Hf O O O Hf Hf O O Hf O O O Hf O O Hf O O O Hf O O O Al Al O O Lu O Al O O O Al Al O O Al O O Lu O O", "tags": "11101001111001111000000001101101110011010000100011111010011010010000101122212222121121212211212111112211211111222112112211221221122212111222122111111111111111111111", "positions_angstrom": [[9.442, 1.224, 12.365], [7.694, 2.69, 15.972], [5.98, 6.198, 9.378], [5.727, 4.44, 7.585], [2.974, 8.079, 11.219], [9.86, 3.636, 6.185], [4.069, 10.345, 7.924], [7.682, 7.847, 10.81], [1.244, 1.96, 15.966], [6.876, 3.876, 9.91], [3.19, 7.065, 12.44], [3.89, 1.062, 5.581], [5.192, 7.603, 6.369], [6.022, 2.839, 10.804], [0.831, 5.222, 10.517], [3.225, 5.744, 9.443], [1.644, 6.226, 9.554], [2.062, 2.992, 5.934], [9.553, 6.292, 6.343], [6.739, 4.906, 8.743], [4.602, 10.347, 6.379], [10.162, 10.208, 6.811], [0.714, 2.523, 8.121], [4.682, 3.587, 5.497], [3.867, 2.398, 7.84], [5.921, 8.08, 12.807], [0.785, 1.121, 10.428], [0.279, 1.008, 6.014], [9.11, 2.288, 9.879], [8.512, 8.672, 9.679], [3.622, 2.554, 6.22], [1.694, 7.689, 10.27], [2.318, 1.383, 12.635], [7.494, 8.047, 12.433], [6.201, 0.14, 6.546], [4.479, 6.776, 9.213], [9.509, 10.119, 12.169], [9.751, 3.764, 12.001], [4.22, 1.172, 8.866], [3.19, 1.066, 10.05], [7.399, 4.626, 5.609], [4.439, 8.884, 5.671], [8.222, 4.952, 8.056], [5.248, 6.187, 5.575], [5.549, 1.649, 9.729], [1.017, 6.368, 8.051], [5.783, 4.693, 5.993], [9.318, 7.638, 8.679], [9.855, 8.576, 15.004], [0.519, 4.805, 12.076], [2.681, 9.654, 11.67], [2.148, 0.697, 11.165], [8.251, 2.676, 17.603], [8.778, 4.847, 6.51], [3.621, 8.882, 14.826], [7.301, 9.563, 7.049], [8.658, 9.953, 6.27], [1.932, 4.092, 12.615], [0.355, 9.62, 12.844], [10.303, 7.266, 7.435], [7.265, 2.38, 11.779], [10.142, 0.188, 8.365], [4.367, 7.405, 7.74], [8.873, 2.473, 11.517], [7.586, 9.566, 8.652], [0.325, 8.695, 6.781], [10.347, 1.604, 9.133], [0.586, 2.57, 6.506], [0.247, 6.015, 13.086], [6.732, 8.081, 6.646], [9.416, 9.653, 10.598], [4.288, 8.007, 10.254], [8.639, 9.302, 21.488], [5.139, 6.579, 21.688], [1.64, 8.053, 23.073], [5.27, 7.112, 18.116], [3.381, 1.658, 23.497], [10.386, 0.217, 21.967], [5.132, 4.05, 21.491], [10.386, 5.466, 21.974], [10.353, 2.676, 19.499], [5.141, 8.053, 23.078], [3.279, 7.913, 19.157], [0.054, 7.877, 19.256], [6.887, 0.215, 21.974], [4.909, 5.912, 14.778], [6.885, 1.655, 23.502], [10.082, 6.039, 15.698], [10.389, 9.348, 23.44], [1.637, 6.579, 21.685], [10.381, 10.374, 19.874], [8.602, 3.925, 19.257], [1.636, 1.329, 21.681], [3.178, 2.681, 19.529], [8.633, 2.802, 23.078], [10.43, 1.134, 18.263], [3.46, 5.205, 19.834], [10.418, 1.086, 16.21], [5.245, 7.887, 14.632], [4.405, 4.776, 17.498], [1.634, 2.801, 23.075], [6.892, 9.349, 23.451], [1.818, 5.892, 17.996], [6.361, 3.561, 15.869], [3.389, 6.909, 23.497], [6.771, 8.657, 15.649], [1.033, 3.306, 15.06], [5.006, 3.738, 19.335], [10.193, 6.384, 17.779], [1.675, 9.024, 19.484], [10.386, 1.654, 23.498], [3.387, 5.466, 21.972], [8.638, 6.58, 21.686], [3.414, 1.106, 18.282], [1.489, 4.099, 19.138], [8.636, 1.332, 21.685], [8.466, 9.499, 15.975], [3.439, 10.391, 19.89], [3.391, 9.351, 23.449], [10.39, 6.907, 23.502], [1.756, 2.362, 17.497], [6.768, 1.17, 18.204], [5.144, 9.3, 21.492], [5.137, 1.328, 21.688], [6.639, 5.152, 19.796], [8.64, 8.053, 23.075], [6.886, 5.464, 21.976], [10.336, 5.243, 19.8], [3.749, 3.645, 14.514], [3.386, 0.215, 21.971], [6.877, 4.097, 23.452], [1.643, 9.3, 21.488], [5.101, 10.26, 17.923], [5.133, 2.803, 23.077], [6.902, 10.389, 19.808], [10.42, 4.266, 17.499], [5.186, 8.891, 19.358], [8.628, 4.052, 21.494], [6.891, 6.905, 23.503], [1.634, 4.05, 21.491], [8.736, 9.036, 19.355], [10.379, 4.097, 23.448], [3.382, 4.1, 23.449], [6.861, 2.673, 19.607], [2.376, 2.783, 13.797], [9.758, 6.987, 14.176], [7.376, 1.063, 15.998], [1.653, 10.396, 18.012], [2.116, 9.946, 13.888], [4.889, 3.628, 11.624], [6.838, 6.468, 18.631], [5.05, 2.238, 17.883], [8.678, 0.048, 17.959], [8.854, 3.359, 15.12], [10.17, 4.286, 15.715], [4.844, 4.392, 15.745], [2.393, 1.25, 15.117], [8.148, 9.506, 12.853], [3.603, 6.257, 18.356], [8.223, 6.949, 13.346], [7.072, 7.908, 19.607], [3.942, 5.072, 12.829], [8.29, 5.625, 18.061], [8.85, 8.102, 17.482]]}, "structure_after_r2SCAN": {"cell_angstrom": [10.5, 10.5, 29.0], "elements": "O Si O O Si O O O Si O O O Si Si O O Si O O Si Si Si O O O O O O O Si Si O O Si O Si Si O Si O O O O O O O Si O O Si O Si O Si O Si O O O Si O O O Si O O Si Si O O O O O O Hf O O Hf O Hf O Hf O O Hf O O O O O O Hf O O Hf Hf O O Hf O Hf O O O O O O Hf Hf Hf O Hf O Hf Hf O Hf O O O O Hf O O O Hf Hf O O Hf O O O Hf O O Hf O O O Hf O O O Al Al O O Lu O Al O O O Al Al O O Al O O Lu O O", "tags": "11101001111001111000000001101101110011010000100011111010011010010000101122212222121121212211212111112211211111222112112211221221122212111222122111111111111111111111", "positions_angstrom": [[9.319, 1.096, 12.334], [7.008, 2.094, 15.632], [5.966, 6.186, 9.387], [5.727, 4.44, 7.585], [2.923, 7.972, 11.193], [9.86, 3.636, 6.185], [4.069, 10.345, 7.924], [7.54, 7.843, 10.705], [0.454, 1.303, 15.683], [6.848, 3.865, 9.918], [3.2, 6.916, 12.39], [3.89, 1.062, 5.581], [5.192, 7.603, 6.369], [5.975, 2.758, 10.709], [0.712, 5.043, 10.31], [3.225, 5.707, 9.451], [1.618, 6.123, 9.521], [2.062, 2.992, 5.934], [9.553, 6.292, 6.343], [6.739, 4.906, 8.743], [4.602, 10.347, 6.379], [10.162, 10.208, 6.811], [0.714, 2.523, 8.121], [4.682, 3.587, 5.497], [3.867, 2.398, 7.84], [5.635, 8.079, 12.572], [0.793, 1.122, 10.408], [0.279, 1.008, 6.014], [9.049, 2.194, 9.848], [8.472, 8.643, 9.658], [3.622, 2.554, 6.22], [1.613, 7.523, 10.337], [2.122, 1.178, 12.669], [7.206, 7.951, 12.299], [6.201, 0.14, 6.546], [4.479, 6.776, 9.213], [9.337, 9.977, 12.218], [9.491, 3.69, 11.927], [4.22, 1.172, 8.866], [3.256, 1.003, 10.126], [7.399, 4.626, 5.609], [4.439, 8.884, 5.671], [8.222, 4.952, 8.056], [5.248, 6.187, 5.575], [5.603, 1.588, 9.61], [1.017, 6.368, 8.051], [5.783, 4.693, 5.993], [9.318, 7.638, 8.679], [9.503, 8.026, 14.904], [0.244, 4.729, 11.847], [2.546, 9.523, 11.629], [2.116, 0.595, 11.145], [7.62, 1.929, 17.233], [8.778, 4.847, 6.51], [3.213, 8.389, 14.806], [7.301, 9.563, 7.049], [8.658, 9.953, 6.27], [1.573, 3.946, 12.447], [0.129, 9.442, 12.942], [10.303, 7.266, 7.435], [7.135, 2.218, 11.715], [10.142, 0.188, 8.365], [4.367, 7.405, 7.74], [8.728, 2.323, 11.468], [7.586, 9.566, 8.652], [0.325, 8.695, 6.781], [10.347, 1.604, 9.133], [0.586, 2.57, 6.506], [-0.019, 6.016, 12.73], [6.732, 8.081, 6.646], [9.352, 9.577, 10.638], [4.206, 8.013, 10.211], [7.683, 8.635, 21.034], [4.184, 5.912, 21.233], [0.684, 7.386, 22.619], [4.353, 6.512, 17.7], [2.426, 0.99, 23.043], [9.43, -0.45, 21.513], [4.177, 3.382, 21.037], [9.43, 4.798, 21.52], [9.416, 2.082, 19.18], [4.186, 7.385, 22.624], [2.338, 7.286, 18.72], [-0.843, 7.237, 18.899], [5.932, -0.452, 21.52], [4.575, 5.45, 14.502], [5.929, 0.988, 23.048], [9.416, 5.388, 15.25], [9.434, 8.681, 22.986], [0.682, 5.911, 21.231], [9.408, 9.772, 19.433], [7.704, 3.323, 18.823], [0.68, 0.662, 21.227], [2.279, 2.034, 19.066], [7.678, 2.134, 22.624], [9.417, 0.599, 17.883], [2.522, 4.558, 19.4], [9.596, 0.453, 15.744], [4.775, 7.459, 14.254], [3.605, 4.21, 17.136], [0.678, 2.134, 22.62], [5.937, 8.681, 22.996], [0.935, 5.245, 17.558], [5.787, 3.115, 15.756], [2.433, 6.242, 23.043], [6.227, 8.183, 15.319], [0.385, 2.65, 14.72], [4.086, 3.075, 18.882], [9.33, 5.788, 17.381], [0.751, 8.428, 19.028], [9.43, 0.987, 23.044], [2.431, 4.798, 21.518], [7.682, 5.912, 21.232], [2.471, 0.474, 17.761], [0.578, 3.457, 18.744], [7.68, 0.665, 21.231], [7.957, 8.997, 15.554], [2.508, 9.752, 19.413], [2.436, 8.684, 22.994], [9.435, 6.239, 23.047], [0.696, 1.814, 17.226], [5.819, 0.515, 17.677], [4.189, 8.632, 21.038], [4.182, 0.661, 21.234], [5.715, 4.517, 19.364], [7.684, 7.385, 22.621], [5.931, 4.797, 21.521], [9.409, 4.635, 19.371], [3.241, 3.285, 14.301], [2.431, -0.452, 21.517], [5.921, 3.43, 22.998], [0.688, 8.633, 21.033], [4.168, 9.636, 17.451], [4.178, 2.136, 22.622], [5.952, 9.766, 19.326], [9.504, 3.67, 17.11], [4.254, 8.28, 18.896], [7.672, 3.384, 21.04], [5.935, 6.238, 23.048], [0.678, 3.383, 21.037], [7.826, 8.386, 18.89], [9.423, 3.43, 22.994], [2.426, 3.433, 22.995], [5.952, 2.049, 19.041], [1.822, 2.634, 13.602], [9.344, 6.586, 13.936], [6.52, 0.542, 15.551], [0.658, 9.809, 17.596], [1.945, 9.636, 13.842], [4.747, 3.442, 11.469], [5.914, 5.834, 18.21], [4.11, 1.613, 17.385], [7.762, -0.604, 17.491], [8.149, 2.711, 14.709], [9.425, 3.66, 15.337], [4.312, 3.966, 15.514], [1.854, 0.601, 15.394], [7.962, 9.335, 12.903], [2.686, 5.649, 17.954], [7.811, 6.708, 13.105], [6.159, 7.286, 19.149], [3.652, 4.748, 12.632], [7.393, 5.036, 17.64], [8.088, 7.483, 17.048]]}, "run_times": ["melt and quench of 2 cells with the learned potential PET-MAD, 64 runs (164 atoms): 2,126 to 6,002 s each on 4 vCPUs (AMD EPYC, Intel Xeon).", "r²SCAN relaxation, 128 runs (164 atoms): 113 to 1,000 s each on 16 vCPUs (AMD EPYC, Intel Xeon).", "HSE06 single point, 4 runs (164 atoms): 379 to 558 s each on 16 vCPUs (AMD EPYC)."]}